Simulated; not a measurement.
{"formula": "Li3Rh2Zn", "space_group": "Fddd", "property": "relaxed structure and formation energy", "method": {"name": "r²SCAN", "program": "dft", "known_error": "On alloys and other crystals with few anions or none in our tests, it missed measured formation enthalpies by 0.05 eV per atom and volumes by 1.5% on average. Its competing phases and elements may have used any of our builds. Put on one zero, their energies agreed within 0.13 meV per atom in nine of ten, but about one magnetic run in fifty ended in another state."}, "notes": ["A learned potential took the relaxation's first steps, and DFT finished it. No distortion of lower symmetry was looked for, except any that an order of spins or orbitals brings, so the crystal may be unstable against one.", "The hull is built from a list of measured and predicted phases of these elements, in the same method. Most of those were relaxed by a learned potential and then loosely by DFT, which in a few left the potential's cell as it was.", "In our tests the cohesive energies of 22 transition metals missed by 0.4 eV per atom on average, and a compound carries its elements' errors in proportion.", "The states at the Fermi level are averaged over about 0.1 eV.", "A label such as Li1 counts that element's sites, in the structure's order.", "The formation energy is relative to bcc Li, fcc Rh and hcp Zn.", "Our list of phases has no other structure of this formula, so none was compared."], "structure": {"origin_choice": 2, "cell": {"a": 5.565, "b": 7.049, "c": 16.305}, "sites": [["Li", "8a", 0.125, 0.125, 0.125], ["Li", "16g", 0.125, 0.125, 0.2946], ["Rh", "16g", 0.125, 0.125, 0.4647], ["Zn", "8b", 0.125, 0.125, 0.625]], "relaxed_in": "r²SCAN", "before_relaxation": {"source": "a calculated one from the Alexandria database", "space_group": "Fddd", "origin_choice": 2, "cell": {"a": 5.498, "b": 7.286, "c": 16.321}, "sites": [["Li", "8a", 0.125, 0.125, 0.125], ["Li", "16g", 0.125, 0.125, 0.2938], ["Rh", "16g", 0.125, 0.125, 0.4629], ["Zn", "8b", 0.125, 0.125, 0.625]]}}, "values": {"formation_energy_eV_per_atom": -0.246, "energy_above_hull_meV_per_atom": 27, "cohesive_energy_eV_per_atom": 3.09, "band_gap_eV": 0.0, "states_at_fermi_level_per_eV_per_atom": 0.38, "unenhanced_sommerfeld_coefficient_mJ_per_K2_per_mol_of_atoms": 0.9, "density_g_per_cm3": 6.06, "volume_Å3_per_atom": 13.33, "magnetic_order": "none", "dimensions_of_bonding": 3, "is_polar": false, "nearest_neighbours_Å": {"Rh–Rh": 2.52, "Li–Li": 2.6, "Li–Rh": 2.6, "Li–Zn": 2.6}, "neighbours": {"Li1": "6 Li (4 at 2.60 and 2 at 2.77 Å), 4 Rh at 2.68 Å and 2 Zn at 2.78 Å [cuboctahedron]", "Li2": "5 Rh (2 at 2.60, 1 at 2.77 and 2 at 2.79 Å), 5 Li (2 at 2.60, 2 at 2.68 and 1 at 2.77 Å) and 2 Zn at 2.60 Å [cuboctahedron]", "Rh": "2 Rh at 2.52 Å, 7 Li at 2.60 to 2.79 Å and 3 Zn (1 at 2.61 and 2 at 2.68 Å) [cuboctahedron]", "Zn": "6 Li (4 at 2.60 and 2 at 2.78 Å) and 6 Rh (2 at 2.61 and 4 at 2.68 Å) [cuboctahedron]"}, "lowest_mixture_of_other_formulas": [{"formula": "Li3Rh2", "space_group": "P4_132", "share_of_atoms": 0.455, "formation_energy_eV_per_atom": -0.186, "structure_is_from": "our own calculations"}, {"formula": "Li2RhZn", "space_group": "Pmmm", "share_of_atoms": 0.424, "formation_energy_eV_per_atom": -0.304, "structure_is_from": "Alexandria"}, {"formula": "LiRh3Zn4", "space_group": "Fmmm", "share_of_atoms": 0.121, "formation_energy_eV_per_atom": -0.49, "structure_is_from": "our own calculations"}], "energy_above_that_mixture_meV_per_atom": 27}, "notes_on_the_results": {"notes": ["The relaxed crystal is itself among the listed phases, one from Alexandria.", "No lower state came from starting with parallel or opposed spins."]}, "run_times": {"relaxation_and_ground_state": ["The learned potential PET-MAD, first guess at the structure, which DFT may not use (12 atoms): 18 s on 4 vCPUs (AMD EPYC).", "r²SCAN single point, 9 runs (12 atoms): from 13 s (240 k-points, light settings) to 31 s (504 k-points) on 4 vCPUs (Intel Xeon), summing to 3.5 min.", "r²SCAN single point, 3 runs (spin-polarised, light settings): from 11 s (12 atoms, 189 k-points) to 20 s (24 atoms, 120 k-points) on 16 vCPUs (Intel Xeon), summing to 47 s.", "r²SCAN relaxation (12 atoms, 256 k-points, 6 steps): 9 s on 16 vCPUs (Intel Xeon).", "r²SCAN single point with band energies (12 atoms, 288 k-points, bands at 229 k-points): 21 s on 16 vCPUs (Intel Xeon).", "Together these used 36 vCPU-minutes."]}}